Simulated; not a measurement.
{"formula": "CaZnGe", "space_group": "P-6m2", "property": "optical response and colour of a metal", "method": {"name": "r²SCAN", "program": "dft", "known_error": "In our tests on 21 metals, its reflectance near 633 nm missed the measured one by 4 percentage points in the median, but by 19 to 28 in copper, TiN and AuAl₂, and in an earlier test by 38 in VN."}, "notes": ["The spectrum is that of independent particles, without local fields or spin–orbit coupling. The free electrons' damping isn't calculated, but taken as 0.1 eV. The transitions between bands are smeared by 0.1 eV, and their lifetimes, which would smooth peaks and dips, are left out.", "A reflectance is a flat surface's at normal incidence, and the colour is that of its mirror reflection in daylight. They and ε are means over polarisations. The film is free-standing and has that mean ε, and the sunlight is AM1.5G. The sphere is far smaller than the wavelength, and a value for a range is a mean over photon energy. The dip is the lowest clear local minimum from 390 to 750 nm, and its place is only rough.", "The lowest plasmon is taken as the first energy at which ε₁ rises through zero with an ε₂ under 2, or under 5 if that zero is sharp. The strongest peak of energy loss can lie far higher. Over 8 eV ε₁ often grazes zero, so the plasmon can be many eV wide, and another zero could have counted. Its energy hasn't been tested against measurement."], "caution": "The crystal's structure or ground state is in some doubt; see the notes after the results.", "structure": {"cell": {"a": 4.229, "c": 12.68}, "sites": [["Ca", "1a", 0, 0, 0], ["Ca", "2g", 0, 0, 0.3347], ["Zn", "1d", "1/3", "2/3", 0.5], ["Zn", "2i", "2/3", "1/3", 0.1663], ["Ge", "1f", "2/3", "1/3", 0.5], ["Ge", "2h", "1/3", "2/3", 0.1718]], "relaxed_in": "r²SCAN", "starting_structure": "a calculated one from the Open Quantum Materials Database"}, "values": {"unscreened_plasma_energy_of_free_electrons_eV": 2.2, "least_unscreened_plasma_energy_over_polarisations_eV": 1.26, "polarisation_of_plasmon_and_onset": "across c", "lowest_plasmon_eV": 13.36, "interband_onset_eV": null, "reflectance_percent": {"450 nm": 46, "550 nm": 54, "633 nm": 51, "650 nm": 49}, "permittivity_at_633_nm": {"ε1": 20, "ε2": 20}, "dip_in_reflectance": {"wavelength_nm": 740, "reflectance_percent": 40}, "interband_ε2": {"0.5 eV": 11, "0.75 eV": 21, "1 eV": 6.6, "1.25 eV": 11, "1.5 eV": 15, "2 eV": 22, "3 eV": 9.9, "5 eV": 7.8}, "colour_CIELAB": {"L*": 78, "a*": -5, "b*": 7, "C*": 9}, "sunlight_absorbed_by_an_opaque_piece_percent": 54, "daylight_through_a_10_nm_film_percent": 17, "width_of_hyperbolic_range_eV": 0.01, "absorption_of_a_small_sphere_in_water_um2_per_um3": {"400 to 700 nm": 14, "700 to 1350 nm": 4.2}, "mean_interband_ε2_from_800_to_2500_nm": 13}, "ground_state": {"method": "r²SCAN", "program": "dft", "energy_above_hull_meV_per_atom": 19, "magnetic_order": "none"}, "notes_on_the_results": {"notes": ["The free electrons' plasma energy is 2.20 eV (2.5 across c and 1.3 along c). The plasmon is given for light polarised across c, where the crystal conducts best. That polarisation's ε₁ first rises through zero at 0.56 eV, but with an ε₂ of 17 that is too damped to count as a plasmon. The lowest zero that is sharp, or has little loss, is the plasmon at 13.36 eV.", "Up to 8 eV, the mean ε₂ of the transitions between bands has local peaks of 21 at 0.7 eV, 16 at 1.4 eV, 28 at 2.2 eV and 14 at 3.6 eV. For light polarised across c, the ε₂ of the transitions between bands is already over 1 at 0.3 eV, the lowest energy that is looked at, so no onset is given. A clear window, in which it stays under 1 just above the plasmon, is looked for only where the plasmon lies under 5 eV.", "At 633 nm, depending on the polarisation, it reflects 53% across c and 47% along c, a contrast of 6 points.", "The absorption of a small sphere of it in water has no strong, clear peak between 0.5 and 5 eV, but rises to 65 μm² per μm³ by 5 eV. The sphere's plasmon needs ε₁ near −3.5 and a small ε₂.", "From 3.64 eV to 5.12 eV, ε₁ is negative for one polarisation and positive for another, and that is the widest of several such stretches. But to count as hyperbolic it has to be larger in size than ε₂ in both, and no such range is 0.05 eV wide. Within that stretch it comes nearest at 4.28 eV, where ε is −5.3 + 10i across c and 3.6 + 7.3i along c.", "The remaining notes are on the crystal's structure and ground state.", "The crystal lies 19 meV per atom above another structure of this formula, one from the Materials Project in space group P6_3/mmc."]}, "run_times": {"this_property": ["r²SCAN single point with independent-particle optics (9 atoms, 400 k-points, 71 empty bands): 21 min on 4 vCPUs (AMD EPYC)."]}}